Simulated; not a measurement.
{"formula": "Ag3BiSe4", "space_group": "C2/m", "property": "vacancy", "of": {"defect": "Se vacancy", "site": ["Se", "4h", 0, 0.2435, 0.5], "charge": 0}, "method": {"name": "r²SCAN supercell, relaxed in a fixed cell", "program": "dft", "known_error": "In 25 pure metals the vacancy's energy was 0.3 eV from the measured one on average and up to 1.1 eV off; no alloy or metallic compound was checked, and of magnetic compounds only two oxides, whose O vacancies were 0.3 and 0.9 eV too high."}, "notes": ["It is in a supercell of 48 atoms that repeats every 10.8 Å.", "In the compound the chemical potential of Se is at most its element's, and wherever it is lower, the vacancy costs less by as much.", "An element's sites are numbered in the order in which the structure lists them.", "The values leave out spin–orbit coupling."], "values": {"formation_energy_with_its_atom_put_in_its_element_eV": 0.86, "the_same_with_no_atom_moved_eV": 1.24, "element_as": "trigonal Se (space group P3_121)", "change_of_net_moment_muB": 0.0}, "structure": {"cell": {"a": 11.032, "b": 8.069, "c": 4.183, "beta": 90.65}, "sites": [["Ag", "2a", 0, 0, 0], ["Ag", "4f", 0.25, 0.25, 0.5], ["Bi", "2b", 0, 0.5, 0], ["Se", "4h", 0, 0.2435, 0.5], ["Se", "4i", 0.24, 0, 0.8864]], "relaxed_in": "r²SCAN", "starting_structure": "a calculated one from the Alexandria database"}, "ground_state": {"method": "r²SCAN", "program": "dft", "energy_above_hull_meV_per_atom": 28, "magnetic_order": "none"}, "notes_on_the_results": {"notes": ["Of the sites that DFT relaxed, the cheapest is Se1.", "Relaxing moves the nearest atoms: 4 Ag by between 0.09 Å inwards and 0.02 Å outwards; 2 Bi by 0.12 Å inwards.", "A learned potential (PET-OMat) gave DFT its first guesses, and found no other low minimum by pushing the atoms around this vacancy. From the undistorted crystal, DFT reached the same energy. Also relaxed: Se2, 0.06 eV higher (its largest move is Se's 0.36 Å)."]}, "run_times": {"this_property": ["The learned potential PET-OMat, relaxations of a supercell with a vacancy (47 atoms, 2 defect positions): 35 s on 16 vCPUs (AMD EPYC).", "r²SCAN relaxation in a fixed cell, 3 runs (47 atoms, 18 k-points): from 6 s (5 steps) to 7 s (8 steps) on one H100 GPU, summing to 20 s.", "r²SCAN relaxation in a fixed cell, 2 runs (18 k-points): 43 s (47 atoms, 6 steps) and 48 s (48 atoms, 5 steps) on 16 vCPUs (AMD EPYC).", "r²SCAN single point, 12 runs: from 10 s (8 atoms, 108 k-points) to 13 min (47 atoms, 18 k-points, spin-polarised) on 4 vCPUs, summing to 77 min.", "r²SCAN single point (47 atoms, 144 k-points): 11 s on one H100 GPU.", "r²SCAN single point, 2 runs (144 k-points): 2.9 min (47 atoms) and 3.1 min (48 atoms) on 16 vCPUs (AMD EPYC).", "Together these used 7.3 vCPU-hours and 30 s of an H100.", "Its runs, timed or not, include those on the perfect crystal, but not any shared ones behind its element's energy."]}}